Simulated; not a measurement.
{"formula": "Ta2CuP", "space_group": "P2_1/m", "property": "plasma frequency and Fermi velocity", "method": {"name": "r²SCAN", "program": "The DFT code and BoltzTraP2 26.3.1", "known_error": "In our tests on 28 metals, its plasma frequencies missed the measured ones by 13% in the median and were mostly too high, most of all in the magnets Fe and FeSn, at 1.7 and 2.6 times the measured."}, "notes": ["BoltzTraP2 interpolated the bands from 3472 irreducible k-points. The sums over the Fermi surface are at 300 K, without spin–orbit coupling. The plasma frequency is Drude's, unscreened. All electrons are taken to have one mean free path λ, which isn't calculated. Correlations that make electrons heavier are left out."], "values": {"plasma_frequency_eV": 2.68, "rms_fermi_velocity_1e5_m_per_s": 3.93, "resistivity_times_mean_free_path_1e-16_ohm_m2": 29.9, "lowest_plasma_frequency_eV": 2.34, "highest_plasma_frequency_eV": 2.91, "resistivity_times_mean_free_path_along_best_axis_1e-16_ohm_m2": 27.0, "resistivity_times_mean_free_path_along_worst_axis_1e-16_ohm_m2": 35.2}, "structure": {"cell": {"a": 5.02, "b": 3.524, "c": 6.969, "beta": 109.98}, "sites": [["Ta", "2e", 0.1887, 0.25, 0.4278], ["Ta", "2e", 0.1946, 0.25, 0.9207], ["Cu", "2e", 0.6463, 0.25, 0.7842], ["P", "2e", 0.6455, 0.25, 0.2851]], "relaxed_in": "r²SCAN", "starting_structure": "a calculated one from the Alexandria database"}, "ground_state": {"method": "r²SCAN", "program": "dft", "energy_above_hull_meV_per_atom": 80, "magnetic_order": "none"}, "notes_on_the_results": {"notes": ["The plasma frequency is 2.91 eV at 6° from the normal to the bc plane, 2.75 along b and 2.34 at 6° from c, with a root mean square of 2.68. On their own k-mesh, these sums have 0.26 states per eV and atom at the Fermi level.", "The resistivity times λ is 27.0 × 10⁻¹⁶ Ω m² along b, 28.7 at 9° from a and 35.2 at 9° from the normal to the ab plane, with a harmonic mean of 29.9."]}, "run_times": {"this_property": ["r²SCAN single point with band energies, 9 runs (8 atoms, 378 k-points): from 11 s (bands at 180 k-points) to 32 s (bands at 1,157 k-points) on 16 vCPUs (Intel Xeon), summing to 3.1 min.", "BoltzTraP2, band interpolation and Boltzmann transport, 3 runs (8 atoms): from 4 s (5 bands, 494 irreducible k-points) to 8 s (6 bands, 1,284 irreducible k-points) on 4 vCPUs (AMD EPYC), summing to 17 s.", "BoltzTraP2, band interpolation and Boltzmann transport (8 atoms, 6 bands, 3,472 irreducible k-points): 30 s on 32 vCPUs (AMD EPYC).", "Together these used 67 vCPU-minutes."]}}